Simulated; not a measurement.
{"formula": "CsGdCdS3", "space_group": "Cmcm", "property": "Mössbauer parameters", "of": {"nucleus": "155Gd"}, "method": {"name": "r²SCAN+rVV10", "program": "dft", "known_error": "In our tests its isomer shifts missed 17 measured ones by 0.02 mm/s on average, of a range of 0.7."}, "notes": ["The parameters are for atoms at rest. Velocities are for the γ ray of 86.5 keV. The coupling is eQVzz, for the ground level's tabulated quadrupole moment Q of +1270 mb (Stone, IAEA, INDC(NDS)-0833, 2021).", "The isomer shift is against a source in SmPd₃, from the density at the nucleus by a straight line that is fitted to the measured shifts of 17 sites. Thirteen of those sites are in closely related silicides, and none is in an oxide. In our tests on three metals, Vzz was 0.4 to 1.6 times the measured one.", "Spin–orbit coupling is left out, which can move the gradients at and beside Gd. In our tests it moved some heavy elements' by next to nothing, and Bi's in Bi₂Se₃ by over half.", "The gradients are those of the magnetic state, whose order, uneven filling of the orbitals or slight distortion can give a site a gradient or an asymmetry that the structure's symmetry forbids.", "The remaining notes are on the crystal's structure and ground state.", "The gap in r²SCAN+rVV10 is typically 20 to 30% too narrow, by our tests.", "r²SCAN+rVV10 can choose the wrong magnetic order, or give one to a crystal that really has none."], "values": {"sites": {"Gd": {"isomer_shift_mm_per_s": 0.52, "quadrupole_coupling_mm_per_s": 3.45, "Vzz_1e21_V_per_m2": 7.84, "asymmetry": 0.8, "Vzz_axis": "along c"}}}, "structure": {"cell": {"a": 4.149, "b": 15.3, "c": 10.797}, "sites": [["Cs", "4c", 0, 0.2613, 0.25], ["Gd", "4a", 0, 0, 0], ["Cd", "4c", 0, 0.5443, 0.25], ["S", "4c", 0, 0.9452, 0.25], ["S", "8f", 0, 0.3813, 0.5461]], "relaxed_in": "r²SCAN+rVV10", "starting_structure": "a calculated one, made by putting other elements into a structure from the Materials Project or the Crystallography Open Database and relaxing it with the learned potential PET-OMat"}, "ground_state": {"method": "r²SCAN+rVV10", "program": "dft", "energy_above_hull_meV_per_atom": 9, "magnetic_order": "antiferromagnetic"}, "notes_on_the_results": {"notes": ["No hyperfine field is given, since in our tests at Eu and Gd its contact part was 3 to 8 times the whole measured field."]}, "run_times": {"this_property": ["r²SCAN+rVV10 single point with electric field gradients (24 atoms, 72 k-points, spin-polarised): 69 s on 16 vCPUs (Intel Xeon)."]}}